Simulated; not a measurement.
{"formula": "Y(HCO2)3", "space_group": "R3m", "property": "elastic stiffness", "method": {"name": "r²SCAN, from the stresses under strains of about 1% with the atoms relaxed, at 0 K", "program": "dft", "known_error": "In our tests of r²SCAN on semiconductors and insulators without moments, the bulk modulus was typically 6% from the measured one (167 crystals), and the shear modulus 4%, mostly too high (57)."}, "notes": ["The constants are the independent ones, in Voigt's notation, with x along a and y in the plane of a and b.", "The first three moduli are a polycrystal's, as Hill's means of Reuss's and Voigt's bounds, and they give the sound speeds and the Debye temperature. The hydrostatic bulk modulus is a single crystal's, in the limit of zero pressure. The minimum conductivity is Cahill's estimate of what vibrations alone would carry in the same solid fully disordered, at high temperature, and isn't the crystal's.", "Cahill's estimate counts every atom, as if the stiff vibrations within a molecule carried heat like the rest, so it may be far too high.", "An elastically stable crystal can still have unstable vibrations.", "The remaining notes are on the crystal's structure and ground state.", "The gap in r²SCAN is typically 20 to 30% too narrow, by our tests."], "structure": {"cell": {"a": 10.361, "c": 3.963}, "sites": [["Y", "3a", 0, 0, 0], ["H", "9b", 0.1612, 0.8388, 0.4754], ["C", "9b", 0.1796, 0.8204, 0.2119], ["O", "9b", 0.1315, 0.8685, 0.9831], ["O", "9b", 0.2492, 0.7508, 0.1608]], "relaxed_in": "r²SCAN", "starting_structure": "a calculated one from the Materials Project"}, "values": {"bulk_modulus_GPa": 91.3, "shear_modulus_GPa": 37.8, "young_modulus_GPa": 99.7, "poisson_ratio": 0.32, "elastically_stable": true, "elastic_constants_GPa": {"C11": 152, "C12": 80.2, "C13": 55.3, "C33": 140, "C44": 37.1, "C14": -8.1}, "density_g_per_cm3": 3.03, "hydrostatic_bulk_modulus_GPa": 90.7, "bulk_modulus_bounds_GPa": [90.7, 91.8], "shear_modulus_bounds_GPa": [36.7, 39.0], "universal_anisotropy_index": 0.32, "bulk_over_shear_modulus": 2.41, "young_moduli_along_x_y_z_GPa": [100, 100, 114], "linear_compressibilities_along_x_y_z_per_TPa": [3.21, 3.21, 4.6], "longitudinal_sound_speed_km_per_s": 6.84, "transverse_sound_speed_km_per_s": 3.54, "mean_sound_speed_km_per_s": 3.96, "debye_temperature_K": 557, "minimum_lattice_thermal_conductivity_W_per_m_K": 1.7}, "ground_state": {"method": "r²SCAN", "program": "dft", "energy_above_hull_meV_per_atom": 129, "magnetic_order": "none"}, "run_times": {"this_property": ["r²SCAN relaxation in a fixed cell for the elastic constants, 4 runs (13 atoms, 200 k-points): from 12 s (5 steps) to 13 s (6 steps) on 16 vCPUs (AMD EPYC), summing to 50 s.", "r²SCAN relaxation in a fixed cell for the elastic constants (13 atoms, 200 k-points, 2 steps): 16 s on 4 vCPUs (AMD EPYC).", "Together these used 14 vCPU-minutes."]}}